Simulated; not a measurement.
{"material": "amorphous SiO₂/largely crystalline HfO₂ with an oxide layer of 75% Ho and 25% Ge", "family": "dipole layers between amorphous silica and largely crystalline hafnia", "design": {"dopant": "Ho", "codopant": "Ge", "share": 25}, "added_cations_1e14_per_cm2": {"Ge": 1.81, "Ho": 5.44}, "method": "Learned potentials made this structure. NEP89 quenched the two films, and PET-MAD relaxed them, and then, with every mass set to 25 u, melted the middle of the stack at 5000 K, held it at 3200 K for 4.5 ps, cooled it to 1400 K in 9 ps and then to 100 K, and relaxed it. r²SCAN in our DFT code at 500 eV (PAW, Γ point, dipole correction) then relaxed it for up to 12 steps, towards 0.12 eV/Å. Atoms tagged 0 stayed where the potentials put them, and those tagged 2 moved as one body. The undoped stacks' and crystalline oxides' values were calculated beforehand in our DFT code, with the same PAW files. A threshold shift is the vacuum step of a blank, which is the same stack with a layer of HfO₂, less this stack's. The learned potential is poor for open 4f shells, so it melted Y in place of Ho, and only the DFT relaxation tells the two apart. There Ho is trivalent, with its 4f electrons held in the core, so their levels are left out of the gap.", "check_against_measurements": "This method missed its check: for six elements, differences between mean shifts were 0.32 V off, where 0.25 was allowed and predicting no change gives 0.44. That supports a large change's direction, and not its size. The other quantities are unchecked. No measured shift was compared for Ge. No measured shift was compared for Ho.", "limits": "There is no silicon channel, gate metal or fixed charge, and the layer was put at the interface by hand. The potentials have no explicit long-range electrostatics. PET-MAD's energies favour large dipoles more than r²SCAN's do, so it probably exaggerates differences between layers. The slab's free faces can set its gap. The melt's height is fixed by an assumed volume for each oxide, which the added thickness mostly repeats.", "note": "This is one small glass. Its step scatters from glass to glass by 0.6 to 1.2 V, depending on the layer, so only the mean of many is a prediction. A state's shares are as our DFT code divides it among the atoms, and another division would give other shares.", "caution": "Some of these results are doubtful; see the notes after them.", "zero_of_the_shifts": "The blank only adds HfO₂ to HfO₂, which should shift nothing, yet its vacuum step lies 0.26 ± 0.05 V from that of the stack with no layer, for an unknown cause. So the zero of these shifts is unsure by about that much, and those from the blank were mostly more negative than the measured ones.", "threshold_shift_of_all_cells_V": {"mean": -0.332, "standard_error": 0.077, "cells": 127, "mean_from_the_stack_with_no_layer": -0.067}, "r2SCAN": {"vacuum_step_hafnia_less_silica_eV": -2.017, "slab_gap_eV": 3.943, "highest_filled_state_shares": {"O": 0.95, "Si": 0.02, "Hf": 0.0, "Ho": 0.01, "Ge": 0.02}, "lowest_empty_state_shares": {"O": 0.49, "Si": 0.01, "Hf": 0.37, "Ho": 0.11, "Ge": 0.03}, "threshold_shift_V": 1.269, "largest_force_left_eV_per_angstrom": 0.063, "dopants": {"Ge": {"effective_coordination_number": 4.4, "oxygen_bond_angstrom": 1.792, "share_of_its_oxygens_on_Si": 0.33, "share_of_its_oxygens_on_Hf": 0.56}, "Ho": {"effective_coordination_number": 5.03, "oxygen_bond_angstrom": 2.234, "share_of_its_oxygens_on_Si": 0.41, "share_of_its_oxygens_on_Hf": 0.59}}, "Si_O_Si_bridges": 42, "oxygens_on_one_Si": 12, "O_O_bonds": 0}, "structure_from_the_learned_potentials": {"cell_angstrom": [10.5, 10.5, 28.0], "elements": "O Si Si O Si Si O O O O O O O O Si Si O Si O O Si O Si O O O O O O O O O Si Si Si Si O Si O O O O O O O O O Si Si Si O O Si O Si Si Si O O Si O Si O O O O O O O O Si O O O O Hf O Hf Hf O O Hf O O Hf O O O O O O O O O Hf O O O O Hf Hf O Hf Hf Hf O O Hf O Hf O O Hf Hf Hf O Hf O Hf Hf O Hf O O O O O O O O O O O O Hf O O Hf O O Hf Hf O O O Ho O Ho O Ho Ho O O O O O Ge O O Ho Ge O O O Ho", "tags": "001111010100100111101010100001111000001110011111100001000101111000001001212112212111211222221112121212211222212222211212111111122121111222211212111111111111111111111", "positions_angstrom": [[3.792, 8.636, 7.392], [7.759, 6.128, 5.659], [9.797, 1.052, 9.138], [5.566, 9.664, 12.225], [10.427, 8.737, 8.609], [1.569, 10.116, 10.507], [2.529, 9.743, 5.463], [4.021, 5.374, 9.578], [0.84, 8.974, 7.266], [9.656, 7.33, 8.744], [9.82, 1.981, 7.795], [0.315, 0.647, 5.775], [0.945, 8.77, 9.875], [5.934, 2.507, 5.369], [5.158, 8.145, 8.133], [4.036, 1.948, 13.882], [7.761, 3.526, 11.632], [3.184, 1.192, 8.842], [3.338, 1.978, 12.408], [5.305, 6.587, 7.751], [0.686, 9.178, 13.343], [7.894, 6.068, 7.27], [4.792, 5.527, 11.015], [7.062, 10.428, 5.323], [6.436, 3.021, 9.433], [6.581, 5.103, 5.211], [7.075, 1.338, 7.521], [5.059, 8.904, 5.086], [7.426, 7.683, 5.25], [5.238, 8.51, 9.704], [1.908, 8.692, 14.326], [6.33, 0.373, 9.947], [7.314, 4.166, 10.208], [0.003, 4.905, 5.798], [1.467, 10.311, 6.548], [2.9, 5.617, 5.592], [6.392, 8.9, 7.391], [5.436, 4.038, 5.676], [4.413, 4.072, 11.645], [4.436, 6.742, 11.975], [8.834, 1.74, 10.215], [0.161, 3.307, 5.645], [8.515, 2.015, 5.472], [6.418, 5.464, 10.698], [10.058, 8.178, 12.969], [0.675, 0.887, 10.023], [3.043, 2.532, 9.783], [8.705, 2.196, 11.788], [6.123, 1.52, 8.813], [7.073, 1.446, 5.902], [10.377, 5.223, 7.397], [4.625, 1.343, 8.1], [3.629, 8.592, 5.756], [8.568, 4.853, 9.393], [6.535, 8.962, 5.752], [9.963, 1.967, 6.175], [4.356, 5.309, 8.016], [0.915, 4.614, 14.177], [9.2, 5.596, 5.077], [3.107, 3.16, 11.297], [3.047, 10.454, 9.925], [6.237, 9.398, 10.719], [9.422, 10.021, 8.699], [1.372, 5.433, 5.124], [4.016, 4.548, 5.005], [2.956, 5.472, 7.218], [5.168, 4.098, 7.292], [2.117, 0.875, 7.622], [1.622, 9.832, 12.114], [3.246, 7.139, 5.184], [9.157, 5.873, 8.25], [8.023, 1.06, 12.662], [4.288, 7.322, 22.995], [5.536, 2.522, 14.151], [0.791, 10.136, 22.95], [5.976, 10.043, 18.877], [4.278, 8.901, 19.261], [0.79, 3.517, 21.46], [4.291, 8.768, 21.473], [0.943, 0.942, 19.066], [6.042, 4.932, 20.978], [2.425, 5.155, 18.792], [7.637, 6.287, 19.095], [4.215, 6.224, 18.677], [4.289, 3.516, 21.462], [8.151, 1.507, 15.661], [2.649, 9.017, 17.137], [6.042, 10.182, 20.988], [0.789, 4.882, 22.935], [7.788, 10.136, 22.949], [7.792, 4.883, 22.935], [2.54, 4.93, 20.979], [7.643, 3.728, 19.21], [2.342, 3.653, 17.354], [2.634, 10.236, 18.872], [7.787, 2.078, 22.991], [9.162, 6.844, 17.006], [7.787, 7.323, 22.994], [6.054, 8.785, 17.29], [6.039, 6.178, 22.565], [7.543, 7.634, 16.128], [4.288, 2.076, 22.993], [0.79, 8.77, 21.475], [0.552, 2.462, 17.834], [7.787, 2.591, 17.413], [2.541, 2.402, 21.178], [9.54, 7.655, 21.183], [7.79, 8.769, 21.474], [9.539, 10.182, 20.993], [6.033, 5.206, 18.741], [6.039, 7.655, 21.182], [2.539, 10.183, 20.991], [9.539, 6.177, 22.565], [9.538, 0.935, 22.574], [2.539, 6.178, 22.565], [0.837, 8.923, 19.252], [9.337, 5.326, 18.807], [0.79, 2.078, 22.99], [9.713, 10.176, 18.93], [6.039, 0.931, 22.572], [4.664, 7.946, 15.154], [2.398, 4.521, 15.414], [9.782, 5.497, 12.011], [4.324, 0.926, 19.318], [0.778, 3.792, 19.386], [5.966, 3.694, 17.067], [6.231, 1.23, 17.749], [9.539, 2.403, 21.179], [4.294, 10.134, 22.947], [6.077, 6.238, 16.812], [4.291, 4.882, 22.935], [2.941, 2.526, 14.955], [0.692, 6.24, 18.809], [9.114, 1.481, 18.36], [4.315, 7.662, 17.048], [9.54, 4.93, 20.978], [6.038, 2.403, 21.179], [7.788, 3.517, 21.461], [2.54, 7.656, 21.183], [4.287, 3.734, 19.275], [4.422, 2.296, 17.895], [2.54, 0.933, 22.573], [7.858, 9.375, 19.311], [0.79, 7.322, 22.994], [0.314, 1.416, 16.151], [8.395, 7.059, 12.345], [8.028, 9.455, 15.146], [2.164, 0.245, 15.456], [9.481, 3.876, 17.327], [6.606, 0.412, 13.985], [5.994, 4.818, 14.975], [7.559, 8.546, 11.006], [4.127, 0.338, 14.291], [10.1, 2.673, 12.476], [4.02, 5.122, 14.649], [9.947, 9.603, 16.942], [0.342, 4.276, 12.53], [1.787, 4.048, 11.548], [0.099, 10.447, 14.232], [0.74, 7.691, 17.179], [9.412, 0.215, 15.582], [7.398, 6.547, 14.432], [2.89, 1.117, 17.318], [2.421, 6.202, 16.774], [3.963, 8.45, 13.219]]}, "structure_after_r2SCAN": {"cell_angstrom": [10.5, 10.5, 28.0], "elements": "O Si Si O Si Si O O O O O O O O Si Si O Si O O Si O Si O O O O O O O O O Si Si Si Si O Si O O O O O O O O O Si Si Si O O Si O Si Si Si O O Si O Si O O O O O O O O Si O O O O Hf O Hf Hf O O Hf O O Hf O O O O O O O O O Hf O O O O Hf Hf O Hf Hf Hf O O Hf O Hf O O Hf Hf Hf O Hf O Hf Hf O Hf O O O O O O O O O O O O Hf O O Hf O O Hf Hf O O O Ho O Ho O Ho Ho O O O O O Ge O O Ho Ge O O O Ho", "tags": "001111010100100111101010100001111000001110011111100001000101111000001001212112212111211222221112121212211222212222211212111111122121111222211212111111111111111111111", "positions_angstrom": [[3.792, 8.636, 7.392], [7.759, 6.128, 5.659], [9.803, 1.041, 9.129], [5.524, 9.626, 12.124], [10.426, 8.726, 8.595], [1.61, 10.082, 10.454], [2.529, 9.743, 5.463], [3.992, 5.356, 9.56], [0.84, 8.974, 7.266], [9.644, 7.327, 8.758], [9.82, 1.981, 7.795], [0.315, 0.647, 5.775], [0.988, 8.745, 9.818], [5.934, 2.507, 5.369], [5.158, 8.145, 8.133], [3.977, 1.878, 13.656], [7.69, 3.474, 11.628], [3.184, 1.205, 8.805], [3.24, 1.91, 12.205], [5.305, 6.587, 7.751], [0.606, 9.01, 13.12], [7.894, 6.068, 7.27], [4.751, 5.496, 10.986], [7.062, 10.428, 5.323], [6.395, 3.029, 9.418], [6.581, 5.103, 5.211], [7.075, 1.338, 7.521], [5.059, 8.904, 5.086], [7.426, 7.683, 5.25], [5.18, 8.52, 9.69], [1.676, 8.506, 14.25], [6.314, 0.388, 9.92], [7.292, 4.143, 10.198], [0.003, 4.905, 5.798], [1.467, 10.311, 6.548], [2.9, 5.617, 5.592], [6.392, 8.9, 7.391], [5.436, 4.038, 5.676], [4.35, 4.038, 11.592], [4.365, 6.739, 11.875], [8.821, 1.772, 10.156], [0.161, 3.307, 5.645], [8.515, 2.015, 5.472], [6.393, 5.439, 10.723], [10.007, 8.045, 12.618], [0.659, 0.842, 10.06], [2.982, 2.582, 9.652], [8.651, 2.144, 11.743], [6.113, 1.531, 8.793], [7.073, 1.446, 5.902], [10.377, 5.223, 7.397], [4.625, 1.343, 8.1], [3.629, 8.592, 5.756], [8.521, 4.847, 9.371], [6.535, 8.962, 5.752], [9.963, 1.967, 6.175], [4.356, 5.309, 8.016], [0.83, 4.689, 13.976], [9.2, 5.596, 5.077], [3.035, 3.159, 11.172], [3.073, 10.482, 9.9], [6.22, 9.404, 10.639], [9.427, 10.012, 8.697], [1.372, 5.433, 5.124], [4.016, 4.548, 5.005], [2.956, 5.472, 7.218], [5.168, 4.098, 7.292], [2.117, 0.875, 7.622], [1.74, 9.651, 12.037], [3.246, 7.139, 5.184], [9.157, 5.873, 8.25], [7.977, 0.944, 12.523], [4.214, 7.209, 22.524], [5.494, 2.4, 13.884], [0.717, 10.024, 22.48], [5.901, 9.987, 18.406], [4.209, 8.818, 18.796], [0.716, 3.404, 20.99], [4.217, 8.655, 21.002], [0.805, 0.848, 18.721], [5.969, 4.819, 20.508], [2.374, 5.132, 18.383], [7.604, 6.169, 18.604], [4.186, 6.135, 18.314], [4.216, 3.403, 20.992], [8.058, 1.411, 15.275], [2.605, 9.043, 16.717], [5.968, 10.068, 20.518], [0.716, 4.769, 22.464], [7.714, 10.023, 22.479], [7.718, 4.77, 22.465], [2.467, 4.817, 20.509], [7.575, 3.608, 18.783], [2.303, 3.678, 16.957], [2.514, 10.18, 18.44], [7.714, 1.965, 22.52], [9.145, 6.801, 16.552], [7.714, 7.21, 22.523], [6.021, 8.721, 16.866], [5.965, 6.065, 22.094], [7.481, 7.539, 15.746], [4.214, 1.963, 22.523], [0.716, 8.657, 21.005], [0.56, 2.341, 17.41], [7.737, 2.511, 16.993], [2.467, 2.289, 20.707], [9.466, 7.542, 20.713], [7.716, 8.656, 21.003], [9.465, 10.069, 20.523], [5.985, 5.102, 18.292], [5.965, 7.542, 20.712], [2.466, 10.07, 20.52], [9.465, 6.064, 22.095], [9.464, 0.822, 22.104], [2.466, 6.065, 22.094], [0.766, 8.818, 18.782], [9.328, 5.228, 18.327], [0.716, 1.965, 22.519], [9.628, 10.068, 18.468], [5.966, 0.818, 22.101], [4.591, 7.964, 14.811], [2.413, 4.554, 15.067], [9.703, 5.422, 11.75], [4.224, 0.836, 18.777], [0.687, 3.729, 18.923], [5.913, 3.636, 16.629], [6.126, 1.166, 17.267], [9.465, 2.29, 20.709], [4.22, 10.021, 22.476], [5.989, 6.171, 16.384], [4.217, 4.769, 22.465], [2.951, 2.534, 14.739], [0.648, 6.182, 18.297], [9.042, 1.369, 17.908], [4.251, 7.609, 16.686], [9.467, 4.817, 20.507], [5.964, 2.29, 20.708], [7.715, 3.404, 20.99], [2.467, 7.543, 20.712], [4.244, 3.607, 18.816], [4.303, 2.246, 17.39], [2.466, 0.82, 22.102], [7.778, 9.282, 18.85], [0.716, 7.21, 22.524], [0.196, 1.415, 15.679], [8.301, 6.965, 12.066], [7.978, 9.357, 14.801], [1.997, 0.187, 15.127], [9.421, 3.786, 16.876], [6.506, 0.304, 13.804], [5.994, 4.712, 14.575], [7.547, 8.556, 10.848], [3.986, 0.278, 14.09], [10.032, 2.643, 12.443], [4.042, 5.093, 14.289], [9.996, 9.575, 16.479], [0.254, 4.254, 12.366], [1.718, 4.035, 11.42], [0.008, 10.375, 13.808], [0.717, 7.653, 16.653], [9.342, 0.167, 15.15], [7.348, 6.455, 14.06], [2.559, 1.192, 16.989], [2.462, 6.232, 16.381], [3.821, 8.475, 12.963]]}, "notes_on_the_results": {"known_limit": "Where our DFT code holds a lanthanide's 4f shell in the core, it uses pslibrary's PAW files with an added f projector. That projector was set by agreement with VASP, so a repeat in VASP isn't wholly independent. "}, "run_times": ["melt and quench of 2 cells with the learned potential PET-MAD, 64 runs (165 atoms): 2,125 to 6,753 s each on 4 vCPUs (AMD EPYC, Intel Xeon).", "r²SCAN relaxation in our DFT code, 128 runs (165 atoms): 125 to 867 s each on 16 vCPUs (AMD EPYC, Intel Xeon).", "HSE06 single point in our DFT code, 4 runs (165 atoms): 452 to 1,089 s each on 16 vCPUs (AMD EPYC, Intel Xeon)."]}